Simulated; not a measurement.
{"material": "6 layers of H-MoTe₂, stacked as AbA BcB CaC AbA BcB CaC", "series": ["6 layers of H-MoTe₂: the stacking changes", "H-MoTe₂ in rhombohedral (ABC) stacking: the number of layers changes"], "method": "Plane-wave PAW DFT in VASP, with static nuclei and a dipole correction, for a free-standing stack. It's relaxed in r²SCAN+rVV10 at 380 eV and 12×12 k-points, and again in each of rev-vdW-DF2, optB86b-vdW and LDA, on that method's own lattice. The lattice is the lone layer's. HSE06-D3(BJ) gives single points on the r²SCAN+rVV10 structures, at 350 eV and 6×6 k-points. Levels are generalised Kohn–Sham ones, on the mesh and the lines of symmetry, or for HSE06 on its mesh and at the main method's edges and valleys. Spin–orbit coupling is left out unless it's named, and starts with spin were tried in r²SCAN+rVV10. Each layer's type of structure is assumed, and it may never have been made in that form. The stacking is chosen, and keeps its threefold symmetry. It needn't be the lowest. The FFT grids are set by hand, so that compared runs share them, and VASP warns wherever one is under its accurate size.", "definitions": "A stacking's letters are its planes' sites from the bottom, with capitals for the anions and a space between layers. Two layers are parallel if the sites run the same way from the first plane of each to its second. The binding energy is against the layers alone on the same lattice, per area of one interface, and a spacing is between the facing planes of atoms. The potential's step is the electrostatic potential in the vacuum above less that below, and so is positive where the dipole points up. An electron's vacuum level is that much higher below than above. The polarisation is the dipole per area, which is ε₀ times the step. The moved electrons are those that cross the middle of a gap as the layers are put together.", "known_errors": ["Against measurements, r²SCAN+rVV10's mean absolute error, as a share of their mean, is 16% for the steps of BN's and four dichalcogenides' parallel stacks of 2 to 6 layers (chiefly Wang et al., arXiv:2108.07659, and Cao et al., arXiv:2407.20303; 14 values, mostly too low; 18% in changes between like cases, with 13 of 16 the right way; mark met); 0.3% for hexagonal layers' lattice constants, against their bulk crystals' (11 values, mostly too high; 2.2% in changes between like cases, with 53 of 53 the right way; mark met); 1.6% for the distances between layers' middles, against their bulk crystals' (13 values, mostly too high; 3.4% in changes between like cases, with 67 of 67 the right way; mark met). The marks are our own, and were set beforehand.", "r²SCAN+rVV10's steps are 10% off measured ones in bilayers and 20% in thicker stacks, for BN and dichalcogenides. It puts MoS₂'s above those of WS₂, MoSe₂ and WSe₂, where the one study of all four puts it lowest.", "The LDA has no long-range dispersion. Its binding energies in an early sample of bilayers differ from r²SCAN+rVV10's by 34% (144 cases, mostly below, and 50% at worst).", "Band edges and gaps weren't checked against measurements. These methods' gaps, HSE06's included, are usually under a free layer's quasiparticle gap."], "layers": [{"layer": "H-MoTe₂", "structure": "trigonal prismatic (H)", "r²SCAN+rVV10": {"own_lattice_constant_A": 3.536, "strain_percent": 0.0, "size_of_its_own_step_V": 0.0}}], "each_layer_against_the_one_below": ["parallel", "parallel", "parallel", "parallel", "parallel"], "lattice_constant_A": {"r²SCAN+rVV10": 3.536, "LDA": 3.465}, "spacings_from_the_bottom_A": {"r²SCAN+rVV10": [3.567, 3.559, 3.558, 3.56, 3.569], "LDA": [3.33, 3.342, 3.344, 3.341, 3.33]}, "potential's_step_mV": {"r²SCAN+rVV10": -264.5, "LDA": -346.4, "HSE06-D3(BJ)": -264.6}, "methods_agree_on_its_sign": "yes", "polarisation_pC_per_m": {"r²SCAN+rVV10": -2.342, "LDA": -3.067, "HSE06-D3(BJ)": -2.343}, "rise_of_the_mean_potential_at_the_atoms_from_each_layer_to_the_next_mV": {"r²SCAN+rVV10": [-44.8, -53.1, -53.4, -53.4, -57.2], "LDA": [-54.8, -69.3, -68.8, -68.8, -79.8], "HSE06": [-43.4, -53.2, -53.4, -53.5, -59.2]}, "electrons_moved_up_across_each_gap_1e12_per_cm2": {"r²SCAN+rVV10": [1.44, 1.57, 1.58, 1.58, 1.64]}, "gap_eV": {"r²SCAN+rVV10": 0.895, "LDA": 0.613, "HSE06": 1.225}, "valence_and_conduction_edges_against_the_vacuum_above_eV": {"r²SCAN+rVV10": [-5.062, -4.167], "LDA": [-5.075, -4.461], "HSE06": [-5.208, -3.983]}, "their_places": {"r²SCAN+rVV10": ["Γ, with 0%, 0%, 3%, 22%, 52% and 23% on the layers from the bottom", "0.60 of the way from Γ to K, with 29%, 40%, 22%, 7%, 1% and 0% on the layers from the bottom"], "HSE06": ["K, with 0%, 0%, 0%, 0%, 1% and 99% on the layers from the bottom", "0.60 of the way from Γ to K, with 27%, 40%, 23%, 8%, 2% and 0% on the layers from the bottom"]}, "r²SCAN+rVV10_structure": {"cell_A": [[3.0624, -1.7681, 0.0], [3.0624, 1.7681, 0.0], [0.0, 0.0, 52.0]], "fractional_positions": {"Te": "0.0000 0.0000 0.1212; 0.0000 0.0000 0.1904; 0.3333 0.3333 0.2590; 0.3333 0.3333 0.3282; 0.6667 0.6667 0.3966; 0.6667 0.6667 0.4658; 0.0000 0.0000 0.5342; 0.0000 0.0000 0.6034; 0.3333 0.3333 0.6718; 0.3333 0.3333 0.7410; 0.6667 0.6667 0.8097; 0.6667 0.6667 0.8788", "Mo": "0.3333 0.3333 0.1558; 0.6667 0.6667 0.2935; 0.0000 0.0000 0.4312; 0.3333 0.3333 0.5688; 0.6667 0.6667 0.7064; 0.0000 0.0000 0.8442"}}, "run_times": ["r²SCAN+rVV10 relaxation in VASP, 3 runs (3 atoms): 48 to 755 s each on 8 vCPUs (AMD EPYC, Intel Xeon).", "r²SCAN+rVV10 relaxation in VASP (18 atoms): 856 s on 32 vCPUs (Intel Xeon).", "r²SCAN+rVV10 single point and bands in VASP (18 atoms): 629 s on 32 vCPUs (AMD EPYC).", "rev-vdW-DF2 relaxation in VASP, 2 runs (3 atoms): 58 to 74 s each on 8 vCPUs (AMD EPYC).", "rev-vdW-DF2 relaxation in VASP (18 atoms): 564 s on 16 vCPUs (AMD EPYC).", "rev-vdW-DF2 single point and bands in VASP (18 atoms): 282 s on 32 vCPUs (Intel Xeon).", "rev-vdW-DF2 single point and bands with spin–orbit coupling in VASP (18 atoms): 1,583 s on 32 vCPUs (AMD EPYC).", "optB86b-vdW relaxation in VASP, 2 runs (3 atoms): 64 to 81 s each on 8 vCPUs (AMD EPYC).", "optB86b-vdW relaxation in VASP (18 atoms): 1,038 s on 16 vCPUs (AMD EPYC).", "optB86b-vdW single point and bands in VASP (18 atoms): 263 s on 32 vCPUs (AMD EPYC).", "LDA relaxation in VASP, 2 runs (3 atoms): 30 to 40 s each on 8 vCPUs (AMD EPYC).", "LDA relaxation in VASP (18 atoms): 1,038 s on 16 vCPUs (AMD EPYC).", "LDA single point and bands in VASP (18 atoms): 269 s on 32 vCPUs (AMD EPYC).", "r²SCAN+rVV10 single points with spin in VASP (18 atoms): 1,152 s on 32 vCPUs (Intel Xeon).", "r²SCAN+rVV10 single points of the layers, together and alone, in VASP (18 atoms): 502 s on 32 vCPUs (AMD EPYC).", "HSE06-D3(BJ) single point in VASP (18 atoms): 2,869 s on 32 vCPUs (AMD EPYC)."]}